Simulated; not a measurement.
{"formula": "ScHfAu", "space_group": "P4mm", "property": "Bader charges", "method": {"name": "r²SCAN, with Bader's analysis of the density", "program": "our DFT code", "known_error": "In our tests on over 100 crystals, our DFT code's and VASP's mean charges of an element differed by 0.01 e in the median, and by about 0.3 e at most, in perchlorates, where our DFT code's match a calculation with all the electrons."}, "notes": ["Sites are numbered by element in the order of the structure's list, and are given only where an element's atoms differ by 0.05 e or more.", "A Bader charge is not an oxidation state: in a salt it's usually smaller, and in an alloy it also counts how the atoms share the space.", "Our own script averages the atoms' charges, and gives any maximum of the density on a bond between two like atoms of a non-metal or metalloid to those atoms.", "Electrons between the atoms, as in an electride, count as an atom's unless the density has a maximum there.", "The values leave out spin–orbit coupling."], "caution": "The crystal's structure or ground state is in some doubt; see the notes after the results.", "structure": {"cell": {"a": 3.303, "c": 11.324}, "sites": [["Sc", "1a", 0, 0, 0], ["Sc", "1a", 0, 0, 0.3073], ["Hf", "1a", 0, 0, 0.6217], ["Hf", "1b", 0.5, 0.5, 0.7996], ["Au", "1b", 0.5, 0.5, 0.1515], ["Au", "1b", 0.5, 0.5, 0.4675]], "relaxed_in": "r²SCAN", "starting_structure": "a calculated one from the Alexandria database"}, "values": {"mean_charges_e": {"Sc": 1.5, "Hf": 0.28, "Au": -1.7}, "charges_of_unlike_sites_e": {"Sc1": 1.35, "Sc2": 1.65, "Hf1": 0.8, "Hf2": -0.24, "Au1": -1.75, "Au2": -1.65}, "mean_basin_volumes_Å3": {"Sc": 12.0, "Hf": 22.1, "Au": 27.3}, "electrons_outside_the_atoms_per_formula_unit": 0.08}, "ground_state": {"method": "r²SCAN", "program": "our DFT code", "energy_above_hull_meV_per_atom": 78, "magnetic_order": "antiferromagnetic", "kind_of_order_is_decided_in_this_method": false}, "notes_on_the_results": {"notes": ["The density has maxima away from the nuclei, whose 0.08 electrons per formula unit belong to no atom.", "The remaining notes are on the crystal's structure and ground state.", "The magnetic order is undecided, since the lowest states are too close to rank with confidence. DFT often gives a metal weak moments that the real one lacks, so this one's may not be real."]}, "run_times": {"this_property": ["Our DFT code, r²SCAN single point with Bader charges (12 atoms, 484 k-points, spin-polarised): 2.2 min on 16 vCPUs (AMD EPYC)."]}}